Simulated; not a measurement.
{"formula": "Na3Ba2YbBiSb2", "space_group": "Amm2", "property": "Mössbauer parameters", "of": {"nucleus": "121Sb"}, "method": {"name": "r²SCAN+rVV10", "program": "dft", "known_error": "In our tests its isomer shifts missed 16 measured ones by 0.5 mm/s on average, and its quadrupole couplings missed 83 measured ones of various elements, three of them Sb's, by 10% in the median."}, "notes": ["The parameters are for atoms at rest. Velocities are for the γ ray of 37.13 keV. The coupling is eQVzz, for the ground level's tabulated quadrupole moment Q of −543 mb (Stone, IAEA, INDC(NDS)-0833, 2021).", "The isomer shift is against InSb, from the density at the nucleus by a straight line that is fitted to the measured shifts of 16 sites. In our tests that line put InSb itself at +0.47 mm/s, and not at zero. How well it ranks similar crystals hasn't been tested.", "Spin–orbit coupling is left out, which can move the gradients at and beside Yb, Bi and Sb. In our tests it moved some heavy elements' by next to nothing, and Bi's in Bi₂Se₃ by over half.", "The remaining notes are on the crystal's structure and ground state.", "r²SCAN binds trivalent Yb too weakly, by about 0.6 eV for each Yb atom beyond its usual error, and divalent YbCl₂ by 0.4, in our tests against measurement.", "r²SCAN puts ytterbium's filled 4f states too high, so the real gap may be much wider than r²SCAN's."], "values": {"sites": {"Sb": {"isomer_shift_mm_per_s": 1.3, "quadrupole_coupling_mm_per_s": -1.16, "Vzz_1e21_V_per_m2": 2.65, "asymmetry": 0.39, "Vzz_axis": "towards a neighbouring Na"}}}, "structure": {"cell": {"a": 4.939, "b": 14.088, "c": 8.467}, "sites": [["Na", "2a", 0, 0, 0], ["Na", "4d", 0, 0.1214, 0.3647], ["Ba", "4e", 0.5, 0.2125, 0.0228], ["Yb", "2b", 0.5, 0, 0.6516], ["Bi", "2b", 0.5, 0, 0.2589], ["Sb", "4d", 0, 0.1551, 0.7338]], "relaxed_in": "r²SCAN+rVV10", "starting_structure": "a calculated one from the Open Quantum Materials Database"}, "ground_state": {"method": "r²SCAN+rVV10", "program": "dft", "energy_above_hull_meV_per_atom": 29, "magnetic_order": "none"}, "notes_on_the_results": {"notes": ["By Löwdin's projections, Sb's valence shell holds 1.53 s and 4.16 p electrons, of which the p orbital along the axis of Vzz holds 1.39 electrons, and the two across it 1.38 each on average. These counts move charge from anions to cations, so they compare only between sites with like neighbours, and to about 0.03 electron. In our tests an imbalance of under 0.2 electron followed the gradient poorly. In a few test crystals an s electron was worth about −19 mm/s of shift, and a p electron +1.", "The remaining notes are on the crystal's structure and ground state.", "Spin–orbit coupling takes the ground state's density of states at the Fermi level from 0.00 to 0.38 per eV per atom."]}, "run_times": {"this_property": ["r²SCAN+rVV10 single point with electric field gradients, 2 runs (9 atoms): 53 s (704 k-points) and 1.8 min (1,400 k-points) on 16 vCPUs (Intel Xeon).", "r²SCAN+rVV10 single point (9 atoms, 300 k-points): 40 s on 16 vCPUs (Intel Xeon).", "Together these used 54 vCPU-minutes."]}}